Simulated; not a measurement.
{"step": "CH3CO* → CH2CO* + H*", "covered_by": "CO*, 8 in the cell, or 7.8 a nm²", "face": "Ir(111)", "about": "Part of a network of reactions for the thermal atomic layer deposition of Ir on itself. The slab was cut from the crystal at rev-vdW-DF2's lattice (a = 3.859 Å), and is 11.1 Å thick, with its lowest 67% of atoms held. In rev-vdW-DF2's tests of this slab with Cl, CO and an adatom, a finer k-mesh than the energies' moved an energy of adsorption by up to 0.02 eV (1.0%), a wider cell (where the site was the same) by 0.05 eV (2.3%), and more held layers by 0.06 eV (2.9%), where the percentages are of those energies' mean size.", "method": "Plane-wave PAW DFT in our DFT code. rev-vdW-DF2 made the structures and vibrations, from starts that learned potentials proposed, and r²SCAN+rVV10, optB88-vdW and RPBE are single points on those structures. optB88-vdW is close kin to rev-vdW-DF2, so their agreement shows little. RPBE has no dispersion, so it binds large fragments too weakly, to the slab and to each other. A star marks what is adsorbed. Energies are electronic, with no zero-point energy unless they say so. PET-MAD ran with D3 dispersion. The slab is Ir96, with its lowest 64 atoms held, in a cell of 1.03 nm² by 27.5 Å, with a dipole correction. Its k-mesh is 2×2 shifted for structures and 3×3 shifted for energies, which are extrapolated from a Gaussian smearing of 0.2 eV. Each energy had a search for lower electronic states. rev-vdW-DF2's also tested for a magnet, and the other methods have spin only where it found one. In a bond or a structure the slab's atoms are marked (s) and the layer's (l), and z is from the slab's highest atom under the layer alone. Atoms count as bonded within 1.22 times the sum of their covalent radii plus 0.1 Å, and hollows of different stacking aren't told apart. Wavenumbers are with the slab held still, so by the reduced mass the stretch of a bond to one of its atoms is too low, by up to about half where that atom is much the lighter. The layer is held still too, so the stretch of a heavy atom's bond to one of its light atoms can be several times too low. The layer's copies are spectators, and whatever the equation names is added to them. Every structure has that same count, which stay whole on the slab but are arranged anew, and its energy is taken against the layer alone, as its own search arranged it, which needn't be the lowest way. What is added can squeeze the spectators into the rest of a small cell, which can cost more than on a wide face at this coverage. Only a metal atom that is added, bare or in a complex, may bond to spectators, and not if one of its ligands is their like. Any other bond to one counts as another species, and so as another step. Whether such a layer would form, or last at a process's temperature, isn't tested here. Each reactant and product is at its lowest found, in a cell of its own with the whole layer.", "the_layer_alone_in_rev-vdW-DF2": {"copies_by_their_bonds": {"C to 1 Ir": 8}}, "search": "The learned potential PET-MAD began 18 scans and 40 guesses with the bonds half made, tried tops in 112 further arrangements of the spectators, and refined the lowest. DFT tried 3 of its lowest paths, and a lower one may exist. Moves between sites, of the spectators too, are taken to be faster than the step.", "known_errors": ["Against 15 barriers of small molecules on Ru, Rh, Ir and NiAl, derived from measurements (three are those of functionals that match molecular beams, one of them RPBE), the mean absolute error was 0.41 eV (46% of the mean size) in rev-vdW-DF2, 0.50 (55%) in r²SCAN+rVV10, 0.35 (39%) in optB88-vdW and 0.16 (18%) in RPBE. On average rev-vdW-DF2 put the 7 from the gas 0.56 eV (77%) too low, the 5 splittings on the surface 0.29 eV (31%) too low and the 3 recombinations 0.28 eV (22%) too high. In rev-vdW-DF2, 29 differences between them of over 0.2 eV (0.87 on average) were 58% off, and 86% had the right sign. So rev-vdW-DF2 missed our pass mark (0.2 eV and 25%, with differences under 50% off and 85% right in sign). RPBE met it. Trends between faces are barely tested. No measured case had a halogen, a precursor or a large ligand, or was on Mo or a silicide.", "That check is of clean faces. Among spectators only two values were checked, water's binding among O on Ru and CO's barrier to burning among O on Rh (with 0.44 of a layer, against the measured 0.5), and the mean absolute error was 0.18 eV (20% of the mean size) in rev-vdW-DF2, 0.33 (37%) in r²SCAN+rVV10, 0.18 (21%) in optB88-vdW and 0.27 (30%) in RPBE. These are too few for a pass.", "A lower arrangement may exist. A fragment that is no step's reactant has seldom had such a start.", "Of 161 random states and tops on covered faces, a search twice as long from another seed found one lower by over 0.1 eV for 29 (18%), by 1.12 eV at most, and only a higher one for 25. It found one for 1 of the 2 that had none.", "In 14 random cases with no spin in the narrower cells, VASP's r²SCAN+rVV10 gave the saddles' heights over their two ends within 0.008 eV of this program's on average (1.0% of their mean size), and 0.04 eV at worst."], "outcome": "The top is a saddle that was converged on DFT's forces, with a negative curvature along its mode. DFT relaxations from its two sides gave the structures before and after it. Those could stop at 0.05 eV/Å, so either may be a shelf and no true minimum.", "top_above_the_reactants_eV": {"covered": {"rev-vdW-DF2": 1.28, "r²SCAN+rVV10": 1.24, "optB88-vdW": 1.43, "RPBE": 1.57, "range": "0.33 eV, 24% of their mean size (0.19 eV without RPBE)"}, "clean": {"rev-vdW-DF2": 0.95, "r²SCAN+rVV10": 0.88, "optB88-vdW": 1.08, "RPBE": 1.19}}, "top_above_the_products_eV": {"covered": {"rev-vdW-DF2": 0.66, "r²SCAN+rVV10": 0.62, "optB88-vdW": 0.74, "RPBE": 0.76, "range": "0.14 eV, 20% of their mean size (0.12 eV without RPBE)"}, "clean": {"rev-vdW-DF2": 0.72, "r²SCAN+rVV10": 0.76, "optB88-vdW": 0.75, "RPBE": 0.71}}, "reaction_energy_eV": {"covered": {"rev-vdW-DF2": 0.62, "r²SCAN+rVV10": 0.62, "optB88-vdW": 0.69, "RPBE": 0.81, "range": "0.19 eV, 28% of their mean size (0.07 eV without RPBE)", "signs": "agree"}, "clean": {"rev-vdW-DF2": 0.23, "r²SCAN+rVV10": 0.11, "optB88-vdW": 0.33, "RPBE": 0.49}}, "rise_of_the_top_from_the_clean_face_eV": {"rev-vdW-DF2": 0.77, "r²SCAN+rVV10": 0.77, "optB88-vdW": 0.76, "RPBE": 1.31, "range": "0.55 eV, 61% of their mean size (0.01 eV without RPBE)", "signs": "agree"}, "rates": {"about": "By transition-state theory, at kT/h over the highest in free energy of the top and the two sides, with no tunnelling, diffusion or count of equivalent paths. Where two fragments meet, a constant is per site, and is to be multiplied by both coverages. The adsorbate's atoms vibrate harmonically on a rigid slab, with imaginary modes and those under 50 cm⁻¹ raised to that, which understates the entropy of what is loosely bound. They leave out the layer's own vibrations and the entropy of its arrangements.", "°C": [200, 300, 400], "forward": {"rev-vdW-DF2_zero_point_change_to_the_top_eV": -0.13, "rev-vdW-DF2_prefactor_over_the_top_at_300_°C_per_s": "2.0e+12", "log10_rate_constant_per_s": {"rev-vdW-DF2": [0.0, 2.1, 3.7], "r²SCAN+rVV10": [0.4, 2.5, 4.0], "optB88-vdW": [-1.6, 0.9, 2.6], "RPBE": [-3.1, -0.4, 1.5], "range": [3.5, 2.9, 2.5], "range_without_RPBE": [2.0, 1.6, 1.4]}}, "backward": {"rev-vdW-DF2_zero_point_change_to_the_top_eV": -0.02, "rev-vdW-DF2_prefactor_over_the_top_at_300_°C_per_s": "2.1e+12", "log10_rate_constant_per_s": {"rev-vdW-DF2": [5.5, 6.7, 7.5], "r²SCAN+rVV10": [5.9, 7.0, 7.8], "optB88-vdW": [4.6, 6.0, 6.9], "RPBE": [4.4, 5.8, 6.8], "range": [1.5, 1.2, 1.0], "range_without_RPBE": [1.3, 1.0, 0.9]}}}, "in_rev-vdW-DF2": {"apart": {"CH3CO*": "C to 1 Ir; O to 1 Ir", "CH2CO*": "C to 1 Ir (×2)", "H*": "H to 1 Ir"}, "along_the_path": {"before": {"eV_against_the_top_on_the_structures_mesh": -1.19, "parting_C1–H3_Å": 1.1, "bonded": "C to 1 Ir; O to 1 Ir"}, "top": {"eV_against_the_top_on_the_structures_mesh": 0.0, "parting_C1–H3_Å": 1.59, "bonded": "C to 1 Ir; H to 1 Ir; C to 2 Ir; O to 1 Ir"}, "after": {"eV_against_the_top_on_the_structures_mesh": -0.35, "parting_C1–H3_Å": 2.45, "bonded": "C to 1 Ir; H to 2 Ir; C to 2 Ir; O to 1 Ir"}}, "at_the_top": {"bonds_to_the_slab_Å": {"C1–Ir(s)": [2.33], "H3–Ir(s)": [1.64], "C5–Ir(s)": [2.06, 2.34], "O6–Ir(s)": [2.11]}, "own_bonds_Å": {"C1–H2": 1.09, "C1–H4": 1.1, "C1–C5": 1.45, "C5–O6": 1.3}, "bader_charge_e": -0.33, "bader_charges_e": {"C1": -0.07, "H2": 0.08, "H3": 0.04, "H4": 0.1, "C5": 0.54, "O6": -1.01}, "work_function_eV": {"the_layer_alone": 6.23, "with_it": 5.93}, "wavenumbers_cm-1": "730i 203 225 279 339 380 477 533 606 862 991 1059 1130 1289 1398 1965 2995 3109", "to_the_nearest_spectators_Å": ["H3–C(l) 2.55", "H3–C(l) 2.61", "O6–C(l) 2.75"], "structure_Å": "C1 0.00 0.00 2.18; H2 -0.29 -1.04 2.31; H3 1.40 -0.04 1.44; H4 0.54 0.44 3.03; C5 -0.91 0.89 1.50; O6 -0.82 2.16 1.79; Ir(s) 0.72 0.23 -0.03; Ir(s) -1.99 0.32 -0.16; Ir(s) -0.70 2.69 -0.25; C(l) 1.82 -2.54 1.78; C(l) 2.30 2.39 1.77; C(l) -3.41 3.10 1.77"}}, "run_times": ["a search for a fragment's layers with the learned potential PET-MAD (136 atoms): 3,047 s on 16 vCPUs (AMD EPYC).", "anneals by molecular dynamics, and relaxations with a learned potential, and not DFT (112 atoms): 83 s on one shared H100.", "relaxations with a learned potential, and not DFT (112 atoms): 2 s on one shared H100.", "rev-vdW-DF2 relaxation of a slab in our DFT code, 5 runs (112 atoms): 79 to 101 s each on 16 vCPUs (AMD EPYC).", "rev-vdW-DF2 single point on a slab in our DFT code, with a search for lower electronic states, 3 runs (112 to 118 atoms): 47 to 667 s each on 16 vCPUs (AMD EPYC).", "a search for a fragment's poses with the learned potential PET-MAD (102 atoms): 263 s on 16 vCPUs (AMD EPYC).", "a search for a step's saddles with the learned potential PET-MAD, 2 runs (102 to 118 atoms): 772 to 1,339 s each on 16 vCPUs (AMD EPYC, Intel Xeon).", "a search for a fragment's poses among spectators with the learned potential PET-MAD (118 atoms): 507 s on 16 vCPUs (AMD EPYC).", "rev-vdW-DF2 search for a saddle and its ends in our DFT code, with the learned potential PET-MAD choosing the steps (118 atoms): 3,916 s on 16 vCPUs (Intel Xeon).", "r²SCAN+rVV10 single point on a slab in our DFT code, with a search for lower electronic states, 2 runs (112 to 118 atoms): 279 to 358 s each on 16 vCPUs (AMD EPYC).", "optB88-vdW single point on a slab in our DFT code, with a search for lower electronic states, 2 runs (112 to 118 atoms): 72 to 140 s each on 16 vCPUs (AMD EPYC, Intel Xeon).", "RPBE single point on a slab in our DFT code, with a search for lower electronic states, 2 runs (112 to 118 atoms): 49 to 100 s each on 16 vCPUs (AMD EPYC, Intel Xeon).", "rev-vdW-DF2 force constants of an adsorbate by finite differences in our DFT code (118 atoms): 1,231 s on 16 vCPUs (Intel Xeon)."]}